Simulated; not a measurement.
{"formula": "Zn2V3O8", "space_group": "P6_3mc", "property": "magnetic ground state among collinear orders", "method": {"name": "r²SCAN+U (U = 1 eV on V)", "program": "dft", "known_error": "On oxides and halides with a U in our tests, it told rightly whether a magnet has a net moment or is an antiferromagnet in 158 of 184, missed measured ordered moments by 0.3 μB on average, and gave an order to 10 of 11 that really have none. Its competing phases and elements may have used one too. Put on one zero, their energies agreed within 0.13 meV per atom in nine of ten, but about one magnetic run in fifty ended in another state."}, "notes": ["The moments are spins alone, and a site's is that within a sphere whose radius is about 0.4 of its atom's shortest bond.", "A label such as O3 counts that element's sites, in the structure's order.", "A U can give moments to a compound with one d electron that really has none, as it does the metal SrVO₃, and VO₂, whose ions really pair."], "caution": "Some of these results are doubtful; see the notes after them.", "values": {"magnetic_order": "ferromagnetic", "kind_of_order_is_decided_in_this_method": false, "net_moment_μB_per_formula_unit": 3.0, "magnetisation_T": 0.26, "site_moments_μB": {"V": 0.81, "O3": -0.05}, "list_of_orders": [{"order": "parallel spins", "energy_meV_per_magnetic_atom": 0}, {"order": "spins opposed in none of the V–V pairs at 2.80 Å, none at 3.00 Å and half at 4.96 Å", "energy_meV_per_magnetic_atom": 0.7}, {"order": "spins opposed in none of the V–V pairs at 2.80 Å, none at 3.00 Å and all at 4.96 Å", "energy_meV_per_magnetic_atom": 1.4}, {"order": "spins opposed in none of the V–V pairs at 2.80 Å, 2/3 at 3.00 Å and none at 4.96 Å", "energy_meV_per_magnetic_atom": 6.3}]}, "structure": {"cell": {"a": 5.806, "c": 9.385}, "sites": [["Zn", "2b", "1/3", "2/3", 0], ["Zn", "2b", "1/3", "2/3", 0.3998], ["V", "6c", 0.161, 0.839, 0.6813], ["O", "2a", 0, 0, 0.0689], ["O", "2b", "1/3", "2/3", 0.791], ["O", "6c", 0.1632, 0.8368, 0.2792], ["O", "6c", 0.4832, 0.5168, 0.5624]], "relaxed_in": "r²SCAN+U (U = 1 eV on V)", "starting_structure": "a calculated one from the Materials Project"}, "ground_state": {"method": "r²SCAN+U", "program": "dft", "energy_above_hull_meV_per_atom": 35}, "notes_on_the_results": {"notes": ["By their coarse meshes of k-points, the list's energies can be several meV off.", "Another structure of this formula, one from the Materials Project in space group P31c, lies 7 meV per atom below the crystal.", "The magnetic order is undecided, since the lowest states are too close to rank with confidence. One of them has opposed spins and no net moment, and the values are for another.", "This is the lowest state found from 15 collinear starts. The list's distances and energies, per V, are from rougher runs with fewer k-points, on the structure relaxed from parallel spins. With the full k-points, and relaxed only where that promised a gain, the best other state lies 0.7 meV per V higher. In the rougher runs, an opposed order at +1.4 meV per V has a gap in r²SCAN+U that is 0.08 eV wider than parallel spins'. The list leaves out further states, from +7.0 up.", "The electrons with a U may settle in several states, and this is the lowest that a search found in this cell."]}}